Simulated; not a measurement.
{"formula": "BaCdAsI", "space_group": "R-3m", "property": "band gap", "method": {"name": "HSE06, without phonons or spin–orbit coupling, but for the values that name the coupling", "program": "dft", "known_error": "In our tests on 150 semiconductors to which it gave 1 to 4 eV, HSE06 missed the measured gap by 0.3 eV on average, and was up to about 1 eV too narrow in ionic ones."}, "notes": ["The change that spin–orbit coupling makes to the gap is from HSE06 made self-consistent with it.", "In our tests on 16 gaps under 4 eV, HSE06 with the coupling was 0.2 eV narrower than measured on average, and it can be 1 eV narrower in an ionic crystal.", "Coordinates of k are in the reciprocal axes of the conventional cell."], "values": {"band_gap_eV": 1.2, "gap_type": "direct", "valence_top_at": "Γ", "conduction_bottom_at": "Γ", "least_direct_gap_eV": 1.2, "band_gap_with_spin_orbit_eV": 1.09, "least_direct_gap_with_spin_orbit_eV": 1.09}, "structure": {"cell": {"a": 4.624, "c": 45.302}, "sites": [["Ba", "6c", 0, 0, 0.0838], ["Cd", "6c", 0, 0, 0.3114], ["As", "6c", 0, 0, 0.373], ["I", "6c", 0, 0, 0.2038]], "relaxed_in": "r²SCAN+rVV10", "starting_structure": "a calculated one from the Alexandria database"}, "ground_state": {"method": "r²SCAN+rVV10", "program": "dft", "energy_above_hull_meV_per_atom": 72, "band_gap_eV": 0.86, "band_gap_with_spin_orbit_eV": 0.76, "magnetic_order": "none"}, "notes_on_the_results": {"notes": ["The conduction bands are as low at the zone-boundary point k = (0, 0, 1.5), to within 0.01 eV."]}, "run_times": {"this_property": ["HSE06 single point with band energies, 2 runs (8 atoms, bands at 1 k-point): 7 s (16 k-points) and 25 s (64 k-points) on 16 vCPUs (Intel Xeon).", "HSE06+SOC single point with band energies (8 atoms, 16 k-points, bands at 1 k-point): 58 s on 16 vCPUs (Intel Xeon).", "Together these used 24 vCPU-minutes."]}}